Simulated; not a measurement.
{"property": "binding of a point defect to a dislocation", "host": "SiC", "host_structure": "4H", "dislocation": "basal 90° Shockley partial", "burgers_vector": "1/3⟨1-100⟩, 1.78 Å long", "line": "⟨11-20⟩", "glide_plane": "(0001)", "core": "Si core", "form": "glide set, with the double-period reconstruction", "defect": "interstitial C", "series": ["Interstitials at the basal 90° Shockley partial (Si core; double period) in 4H-SiC, by defect", "Interstitial C at the dislocations of 4H-SiC, by dislocation"], "definition": "The defect's energy in the perfect crystal less that at its best place found at the core, each over the same cell without it, so that a positive value means attraction. The defect is defined by the atoms added and removed, and may take any shape. The main value has the Fermi level at the middle of each method's own gap, and on each side the charge that HSE06 makes stable there, among those found. The cores' own bands keep their filling.", "cell": "A periodic cell of 896 atoms, 12.3 Å long along the line, has two straight dislocations of opposite sign, joined by a ribbon of single Shockley stacking fault. Each lies 19 Å from the nearest other, and the cell was strained to cancel its mean stress, except along the line. The two cores are chemically unlike. One dislocation takes the defect.", "method": "Plane-wave PAW DFT in our DFT code, at 0 K, with no vibrations or spin–orbit coupling. Every run has a cutoff of 330 eV (the middle of its fade, and below the program's default for many elements) and Gaussian smearing of 0.01 eV. r²SCAN relaxed the structures, at its own lattice. The values in HSE06 and a dielectric-dependent r²SCAN hybrid (15.1% exact exchange, which is 1/ε∞ in r²SCAN) are single points on those. Each supercell's energy follows our DFT code's search for lower electronic states, magnetic ones included. The reference is a perfect supercell of 896 atoms with the same length along the line. Forces are under 0.02 eV/Å, at the k-point (¼, ¼, ¼). Charged cells have Kumagai and Oba's correction, with r²SCAN's static permittivity (a mean of 10.0), and the two cells are aligned by the potential at the atoms farthest from the cores. A charge counts only where our own test finds its carriers bound to the defect, and not spread through the cell or along a core. A carrier that only a hybrid's own relaxation would trap is missed.", "search": "At the core the learned potential PET-MAD made 96 relaxations, from unlike hollows and other places and from random leaps. At each charge of the main search another learned potential relaxed 76 starts. In 272 more in all, the interstitial had changed places with a near atom. DFT relaxed 21 structures: the lowest of those, and at other charges its own lowest and some with a bond opened. The perfect crystal was searched likewise, with 18 in DFT.", "known_errors": "This kind of calculation missed its small check against measurements. In Si, r²SCAN binds neutral O 44% and neutral B 90% more strongly than measured, and neutral Au 53% more weakly, though measurements average over sites. A weaker check of sites, mostly against images of nitride alloys, passed with 9 of 10: in eight cases in GaN, AlN and diamond (four from one experiment) r²SCAN puts the solute on the observed side of the core, as its size alone would, and in GaN it picks the dislocation that gathers more Al, but not the one that gathers more Mg. Binding energies in other hosts, and the charge levels, are unchecked. In 15 repeats, a cell with 1.8 times the atoms changed r²SCAN's binding by 0.025 eV (3%) on average, and by up to 0.08 eV (20%) for a charged dopant in GaAs. In 5, a longer line changed it by 0.016 eV (1%) on average. In 29 random cases, two searches from different seeds, one twice as wide and neither with exchanges of atoms, gave main values within 0.05 eV in 25. For a vacancy and an interstitial in SiC they differed by 0.6 and 0.7 eV (19 and 66%). In 6 cases the energy at some charge differed by over 0.1 eV, so the other charges and the levels are less sure. On 67 bindings in 14 semiconductors, r²SCAN in VASP differed by 0.024 eV (2%) on average, and at most by 0.18 eV (43%), for Cu in InP. That leaves out five in which VASP ended in another spin state, and those in which it gave no value. In 58 tests of r²SCAN, PBEsol and RPBE on small cells, these settings gave forces within 0.5% of those at 600 eV with the default cores.", "doubts": ["Some of these results are doubtful; see the notes after them."], "charge": {"at_the_core": 0, "in_the_perfect_crystal": 0}, "binding_energy_eV": {"r²SCAN": 3.68, "HSE06": 3.73, "dielectric-dependent r²SCAN hybrid": 3.63}, "agreement": "All find attraction. They span 0.10 eV, or 3% of their mean size.", "by_charge": {"+2": {"r²SCAN at the core": "1 Si + 3 C at 0.42–2.10 Å from the defect's middle, 0.0 μB", "r²SCAN in the perfect crystal": "2 C at 0.57–0.70 Å from the defect's middle, 0.0 μB", "binding_eV": {"r²SCAN": 3.6, "HSE06": 3.65}}, "+1": {"r²SCAN at the core": "1 Si + 2 C at 0.57–1.72 Å from the defect's middle, 1.0 μB", "r²SCAN in the perfect crystal": "2 C + 2 Si at 0.45–2.03 Å from the defect's middle, 1.0 μB", "binding_eV": {"r²SCAN": 3.73, "HSE06": 3.75}}, "0": {"r²SCAN at the core": "1 Si + 2 C at 0.53–1.60 Å from the defect's middle, 0.0 μB", "r²SCAN in the perfect crystal": "2 C + 2 Si at 0.59–2.06 Å from the defect's middle, 2.0 μB", "binding_eV": {"r²SCAN": 3.68, "HSE06": 3.73}}, "−1": {"r²SCAN at the core": "a central C with 1 C + 3 Si at 1.55–1.89 Å, 1.0 μB", "r²SCAN in the perfect crystal": "a central C with 1 C + 3 Si at 1.43–2.05 Å, 1.0 μB", "binding_eV": {"r²SCAN": 4.04, "HSE06": 4.04}}, "−2": {"r²SCAN at the core": "a central C with 1 C + 3 Si at 1.56–1.89 Å, 0.0 μB", "r²SCAN in the perfect crystal": "a central C with 1 C + 3 Si at 1.46–1.97 Å, 0.0 μB", "binding_eV": {"r²SCAN": 4.13, "HSE06": 4.14}}}, "charge_levels": {"about": "Transitions between the charges that count, in eV above the perfect crystal's valence edge, so with no shallow, hydrogen-like ones. HSE06 has only the charges that r²SCAN makes stable in or near its gap, at the core or in the crystal. The core's are given only within the window in which the clean core stays neutral, as judged by the clean array's bands and by opening a bond to trap two carriers.", "r²SCAN": {"crystal's_gap": 2.61, "in_the_perfect_crystal": {"+2/+1": 0.63, "+1/0": 1.13, "0/−1": 2.22, "−1/−2": 2.32}, "window": [0.48, 2.4], "at_the_core": {"+1/0": 1.18, "0/−1": 1.86, "−1/−2": 2.23}, "binding_eV_with_the_Fermi_level_at_the_window's_ends": [3.6, 4.13]}, "HSE06": {"crystal's_gap": 3.14, "in_the_perfect_crystal": {"+2/+1": 0.99, "+1/0": 1.52, "0/−1": 2.58, "−1/−2": 2.69}, "window": [0.6, 2.91], "at_the_core": {"+2/+1": 0.89, "+1/0": 1.54, "0/−1": 2.27, "−1/−2": 2.59}, "binding_eV_with_the_Fermi_level_at_the_window's_ends": [3.65, 4.14]}}, "by_place": {"about": "r²SCAN's binding at each unlike place that it relaxed, with the charge 0 there and in the perfect crystal.", "columns": ["x from the core's middle (Å)", "y", "the clean site's volume (% over the crystal's)", "nearest atoms", "binding (eV)"], "rows": [[0.3, 0.4, 3.1, "1 Si + 2 C at 0.53–1.60 Å from the defect's middle, with 0 μB, for 2 in the crystal", 3.68], [0.4, 0.1, 6.5, "2 C + 3 Si at 0.55–2.03 Å from the defect's middle, with 0 μB, for 2 in the crystal", 3.67], [-0.6, -0.2, 7.9, "a central C with 1 C + 3 Si at 1.53–1.90 Å, with 0 μB, for 2 in the crystal", 3.42]]}, "structures_in_r²SCAN": {"about": "Of the main states. Atoms are given in Å from the middle of the defect, with z along the line, and at the core y normal to (0001). The crystal's nearest neighbours are 1.89 Å apart. An interstitial's clean site is the six nearest atoms of the clean cell.", "clean_core": {"period_ang": 6.16, "in_6.16_ang_of_line": {"rings_of_3_4_5_or_7_atoms": {"5": 4, "7": 8}, "atoms_without_their_four_usual_neighbours": {"Si bonded to 3 C and 1 Si": 4}}, "shortest_and_longest_bonds_ang": {"Si–C": [1.83, 2.04], "Si–Si": [2.33, 2.33]}, "least_and_greatest_bond_angle_deg": [94, 134]}, "at_the_core": {"ang_from_the_core's_middle": 0.5, "side": "the extra half-plane's (compressed)", "clean_site's_Voronoi_volume_percent_over_the_crystal's": 3.1, "electron's_potential_energy_at_the_clean_site_over_the_far_atoms'_eV": 0.09, "nearest_atoms": "1 Si + 2 C at 0.53–1.60 Å from the defect's middle", "host_atoms_that_moved_over_0.3_bonds": 3, "moment_added_to_the_cell_muB": 0.0, "atoms": ["Si -0.46 0.26 -0.04", "C 0.40 -0.51 -1.46", "C 0.27 -0.48 1.50", "C -0.32 2.10 0.33", "Si 2.16 0.10 -1.18", "C -1.09 -0.45 2.27", "Si -0.12 -2.35 -1.20", "Si 2.01 0.14 1.88", "Si -2.67 0.25 -0.96", "Si -0.25 -2.27 1.90", "C 2.90 -0.54 0.39", "Si 1.44 2.67 0.37", "Si 0.09 0.31 -3.08", "C -1.19 -2.89 0.35", "Si -1.15 2.73 -1.19", "C 2.28 2.00 -1.16"]}, "in_the_perfect_crystal": {"nearest_atoms": "2 C + 2 Si at 0.59–2.06 Å from the defect's middle", "host_atoms_that_moved_over_0.3_bonds": 1, "moment_added_to_the_cell_muB": 2.0, "relaxation_volume_from_the_cell's_pressure_ang3": 13.3, "atoms": ["C -0.50 0.31 0.00", "C 0.66 -0.41 0.00", "Si -0.98 0.72 -1.66", "Si -0.97 0.72 1.66", "Si 0.23 -2.14 0.00", "Si 2.14 0.57 0.00", "C 0.09 -0.01 -3.05", "C 0.09 -0.01 3.05", "C 1.88 2.45 0.00", "C -0.77 -2.57 1.53", "C -0.77 -2.57 -1.53", "C -2.68 -0.02 1.59", "C -2.68 -0.02 -1.59", "C -0.83 2.57 -1.58", "C -0.83 2.57 1.58", "C 2.89 -0.05 1.58", "C 2.89 -0.05 -1.58", "C 2.01 -2.69 0.00"]}}, "notes_on_the_results": {"doubts": ["Atoms over two bonds from the defect moved by up to 0.8 Å, so the core has shifted or been rebuilt, and the value holds for one defect in each 12 Å of line."]}, "run_times": ["r²SCAN relaxation of the host alone in the dipole's cell, with a search for lower electronic states, in our DFT code (896 atoms): 516 s on 32 vCPUs (AMD EPYC).", "a search of a defect's sites and shapes, with the learned potential PET-MAD, 2 runs (896 atoms): 551 to 804 s each on 16 vCPUs (AMD EPYC).", "r²SCAN relaxation of the defect in the dipole's cell, with a search for lower electronic states, in our DFT code, 21 runs (897 atoms): 681 to 2,104 s each on 32 vCPUs (AMD EPYC, Intel Xeon).", "relaxations with a learned potential, and not DFT, 20 runs (897 atoms): 20 to 46 s each on one shared H100.", "HSE06 single point of the defect in the dipole's cell, with a search for lower electronic states, in our DFT code, 2 runs (897 atoms): 59 to 60 s each on one H200.", "HSE06 single point of the host alone in the dipole's cell, with a search for lower electronic states, in our DFT code (896 atoms): 58 s on one H200.", "HSE06 single point of the defect in the dipole's cell, with a search for lower electronic states, in our DFT code, 3 runs (897 atoms): 61 to 65 s each on one H100.", "r²SCAN relaxation of carriers that the clean core traps, in the dipole's cell, with a search for lower electronic states, in our DFT code, 2 runs (896 atoms): 600 to 648 s each on 32 vCPUs (AMD EPYC).", "HSE06 single point of carriers that the clean core traps, in the dipole's cell, with a search for lower electronic states, in our DFT code (896 atoms): 62 s on one H200.", "dielectric-dependent r²SCAN hybrid single point of the defect in the dipole's cell, with a search for lower electronic states, in our DFT code (897 atoms): 79 s on one H200.", "dielectric-dependent r²SCAN hybrid single point of the host alone in the dipole's cell, with a search for lower electronic states, in our DFT code (896 atoms): 86 s on one H100.", "r²SCAN relaxation of the host alone in the perfect supercell, with a search for lower electronic states, in our DFT code (896 atoms): 455 s on 32 vCPUs (AMD EPYC).", "r²SCAN relaxation of the defect in the perfect supercell, with a search for lower electronic states, in our DFT code, 18 runs (897 atoms): 857 to 7,395 s each on 32 vCPUs (AMD EPYC, Intel Xeon).", "HSE06 single point of the defect in the perfect supercell, with a search for lower electronic states, in our DFT code, 2 runs (897 atoms): 63 to 67 s each on one H100.", "HSE06 single point of the host alone in the perfect supercell, with a search for lower electronic states, in our DFT code (896 atoms): 61 s on one H200.", "HSE06 single point of the defect in the perfect supercell, with a search for lower electronic states, in our DFT code, 3 runs (897 atoms): 58 to 68 s each on one H200.", "dielectric-dependent r²SCAN hybrid single point of the defect in the perfect supercell, with a search for lower electronic states, in our DFT code (897 atoms): 77 s on one H200.", "dielectric-dependent r²SCAN hybrid single point of the host alone in the perfect supercell, with a search for lower electronic states, in our DFT code (896 atoms): 88 s on one H100."]}